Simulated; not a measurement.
{"formula": "TbPtSb", "space_group": "F-43m", "property": "band gap under pressure", "method": {"name": "r²SCAN, from cells of slightly less and more volume with the shape and atoms relaxed, at 0 K", "program": "our DFT code", "known_error": "In our tests of r²SCAN on nine mostly stiff crystals without moments, the gap's dE/d ln V was on average 1.0 eV from the measured one and its dE/dP 7 meV per GPa, though a soft crystal's error per GPa can be many times that; none of those tests used our PAW files with 4f in the core."}, "notes": ["With 4f held in the core, the band edges are those of the other electrons, and the real crystal may have a 4f level between them.", "The remaining notes are on the crystal's structure and ground state.", "Tb is calculated as trivalent, with its 4f electrons held in the core, so their moment and levels are left out. Its PAW file is pslibrary's, regenerated with an added f projector that was set by agreement with VASP.", "The ground state's band edges weren't searched for again with spin–orbit coupling, so its gap with that may be too wide. The ground state's two gaps alone don't show whether spin–orbit coupling has inverted the bands.", "With spin–orbit coupling a gap in r²SCAN is usually too narrow, unless the bands are inverted, so it needn't be nearer the real one than the gap without.", "The ground state's values with spin–orbit coupling are our DFT code's without it, plus the changes that VASP finds in r²SCAN, since our DFT code can't add it with our PAW files that hold 4f electrons in the core."], "caution": "Some of these results are doubtful; see the notes after them.", "values": {"gap_slope_with_pressure_meV_per_GPa": 73.6, "gap_slope_with_log_volume_eV": -8.01, "least_direct_gap_slope_with_log_volume_eV": -8.01, "hydrostatic_bulk_modulus_GPa": 109}, "structure": {"cell": {"a": 6.59}, "sites": [["Tb", "4a", 0, 0, 0], ["Pt", "4c", 0.25, 0.25, 0.25], ["Sb", "4b", 0.5, 0.5, 0.5]], "relaxed_in": "r²SCAN", "starting_structure": "a calculated one from the Materials Project"}, "ground_state": {"method": "r²SCAN", "program": "our DFT code", "energy_above_hull_meV_per_atom": 0, "band_gap_eV": 0.47, "band_gap_with_spin_orbit_eV": 0.23, "magnetic_order_without_4f_moments": "none"}, "notes_on_the_results": {"notes": ["With 2% less and more volume (steps of 0.02 in ln V), and the shape and atoms relaxed, the pressure changes by +2.28 and −2.07 GPa, which is a bulk modulus of 109 GPa.", "The r²SCAN gap changes by +163 meV when squeezed and by −157 meV when stretched, so dE/d ln V is −8.01 eV and dE/dP is 73.6 meV per GPa.", "The gap stays direct, so the least direct gap has nearly the same slope.", "Spin–orbit coupling more than halves the gap in r²SCAN, so these values, which leave it out, may be far off.", "The remaining notes are on the crystal's structure and ground state.", "Without spin–orbit coupling, a narrow gap in r²SCAN of a compound of Sb, Te, Hg or Tl can be too wide as well as too narrow."]}, "run_times": {"this_property": ["Our DFT code, r²SCAN relaxation in a fixed cell, 3 runs (3 atoms, 8×8×8 k-mesh, 1 step): 8 s each on 4 vCPUs (AMD EPYC), summing to 24 s.", "Our DFT code, r²SCAN single point with band energies, 3 runs (3 atoms, 7×7×7 k-mesh): from 6 s to 7 s (both of those: bands at 32 k-points) on 4 vCPUs (AMD EPYC), summing to 19 s.", "Together these used 2.9 vCPU-minutes."]}}